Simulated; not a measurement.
{"formula": "CrAu2", "space_group": "C2/m", "property": "magnetic moments under pressure", "method": {"name": "r²SCAN, from cells of slightly less and more volume with the shape and atoms relaxed, at 0 K", "program": "dft", "known_error": "In our tests of r²SCAN on three strongly magnetic metals, the net moment's fall with pressure was within 12% of the measured one in two of them, but three times too small in YFe₂, and in 29 crystals whose d ln m/d ln V was 1 or more, another meta-GGA found no magnetic order in half, and typically differed by a factor of two in the rest."}, "notes": ["r²SCAN can give V, Cr or Mn moments that are too large, or that the real metal lacks, and may then make it far too soft. In one test, on ten metals in which a third or more of the atoms were of those elements and had at least 1 μB, three bulk moduli were 24 to 43% below the measured ones, and the rest within 18%.", "The values leave out spin–orbit coupling.", "The remaining notes are on the crystal's structure and ground state.", "The crystal's structure is within 0.1 Å of space group Immm.", "r²SCAN puts the magnetic metals Cr, Fe and Co too low in energy beside many of their compounds, so one that has been made can seem unstable, most of all where that element is among its competing phases.", "r²SCAN can give a metal moments that are too large, or that the real one lacks, and can choose the wrong order.", "r²SCAN's large moments on Cr made several metals' volumes over 5% too large in our tests."], "values": {"log_moment_slope_with_log_volume": 0.41, "hydrostatic_bulk_modulus_GPa": 129}, "structure": {"cell": {"a": 9.138, "b": 3.887, "c": 2.976, "beta": 108.13}, "sites": [["Cr", "2a", 0, 0, 0], ["Au", "4i", 0.3374, 0, 0.3342]], "relaxed_in": "r²SCAN", "starting_structure": "a calculated one from the Alexandria database"}, "ground_state": {"method": "r²SCAN", "program": "dft", "energy_above_hull_meV_per_atom": 6, "magnetic_order": "antiferromagnetic"}, "notes_on_the_results": {"notes": ["With 2% less and more volume (steps of 0.02 in ln V), and the shape and atoms relaxed, in the same magnetic order, the pressure changes by +2.74 and −2.42 GPa, which is a bulk modulus of 129 GPa. Each 1% of volume changes a by 0.30%, b by 0.04% and c by 0.70%, and the angles too.", "The integral of the spin density's size, which is 1.40 μB per atom, changes by −0.83% when squeezed and by +0.80% when stretched, so d ln m/d ln V is 0.41.", "The remaining notes are on the crystal's structure and ground state.", "The crystal's relaxation began in space group I4/mmm with 3 atoms in the primitive cell, and didn't keep that symmetry."]}, "run_times": {"this_property": ["r²SCAN relaxation in a fixed cell, 9 runs (6 atoms, 972 k-points, spin-polarised): from 14 s (2 steps) to 28 s (1 step) on 16 vCPUs, summing to 3.4 min."]}}